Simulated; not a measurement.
{"formula": "CaCoGa3", "space_group": "C2/m", "property": "magnetic ground state among collinear orders", "method": {"name": "r²SCAN", "program": "dft", "known_error": "On metals of V to Ni other than oxides and halides in our tests, it told rightly whether a magnet has a net moment or is an antiferromagnet in 82 of 96, made strong magnets' net moments 14% too large on average, and gave moments to 13 of 22 that have no magnetic order. Its competing phases and elements may have used any of our builds. Put on one zero, their energies agreed within 0.13 meV per atom in nine of ten, but about one magnetic run in fifty ended in another state."}, "notes": ["The moments are spins alone, and a site's is that within a sphere whose radius is about 0.4 of its atom's shortest bond.", "The polarisation is averaged over about 0.1 eV.", "Moments that are too large can reverse the polarisation's sign, as they do in iron.", "r²SCAN puts the magnetic metals Cr, Fe and Co too low in energy beside many of their compounds, so one that has been made can seem unstable, most of all where that element is among its competing phases.", "In our tests r²SCAN made most magnetic metals' net moments too large, a few by over half. A weak moment can be several times too large, and even a large one may not be real."], "caution": "Some of these results are doubtful; see the notes after them.", "structure": {"cell": {"a": 11.475, "b": 6.109, "c": 5.02, "beta": 93.24}, "sites": [["Ca", "4i", 0.1546, 0, 0.488], ["Co", "4i", 0.3859, 0, 0.8206], ["Ga", "4e", 0.25, 0.25, 0], ["Ga", "4g", 0, 0.1962, 0], ["Ga", "4i", 0.4088, 0, 0.3385]], "relaxed_in": "r²SCAN", "starting_structure": "a calculated one from the Alexandria database"}, "values": {"magnetic_order": "ferromagnetic", "kind_of_order_is_decided_in_this_method": false, "net_moment_μB_per_formula_unit": 0.85, "magnetisation_T": 0.11, "site_moments_μB": {"Co": 0.87}, "spin_polarisation_at_fermi_level_percent": 20, "list_of_orders": [{"order": "parallel spins", "energy_meV_per_magnetic_atom": 0}, {"order": "spins opposed in all of the Co–Co pairs at 3.09 Å, all at 4.26 Å and none at 4.79 Å", "energy_meV_per_magnetic_atom": 9.7}, {"order": "spins opposed in none of the Co–Co pairs at 3.09 Å, none at 4.26 Å and half at 4.79 Å", "energy_meV_per_magnetic_atom": 21}, {"order": "spins opposed in all of the Co–Co pairs at 3.09 Å, all at 4.26 Å and half at 4.79 Å (0.7 μB on Co)", "energy_meV_per_magnetic_atom": 21}]}, "ground_state": {"method": "r²SCAN", "program": "dft", "energy_above_hull_meV_per_atom": 80}, "notes_on_the_results": {"notes": ["By their coarse meshes of k-points, the list's energies can be several meV off.", "The magnetic order is undecided, since the lowest states are too close to rank with confidence. One of them has opposed spins and no net moment, and the values are for another.", "This is the lowest state found from 14 collinear starts. The list's distances and energies, per Co, are from rougher runs with fewer k-points, on the structure relaxed from parallel spins. With the two compared states relaxed and with the full k-points, the best other state lies 1.1 meV per Co higher. The list leaves out further states, from +30 up."]}}